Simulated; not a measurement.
{"formula": "Lu2Co3Si5", "space_group": "C2/c", "property": "altermagnetism and spin splitting", "method": {"name": "r²SCAN", "program": "dft", "known_error": "Its classing of a given order agreed with a second analysis for all 137 antiferromagnets in our tests, so it is as sure as the calculated order and structure."}, "notes": ["The remaining notes are on the crystal's structure and ground state.", "r²SCAN can give a metal moments that are too large, or that the real one lacks, and can choose the wrong order."], "caution": "The crystal's structure or ground state is in some doubt; see the notes after the results.", "structure": {"cell": {"a": 10.532, "b": 11.245, "c": 5.4, "beta": 118.29}, "sites": [["Lu", "8f", 0.2326, 0.1375, 0.2354], ["Co", "4e", 0, 0.5035, 0.25], ["Co", "8f", 0.098, 0.139, 0.6276], ["Si", "4e", 0, 0.0128, 0.25], ["Si", "4e", 0, 0.2711, 0.25], ["Si", "4e", 0, 0.7126, 0.25], ["Si", "8f", 0.1654, 0.402, 0.1668]], "relaxed_in": "r²SCAN", "starting_structure": "a calculated one from the Materials Project"}, "values": {"is_altermagnet": false, "largest_spin_moment_within_a_sphere_μB": 0.56}, "ground_state": {"method": "r²SCAN", "program": "dft", "energy_above_hull_meV_per_atom": 0, "magnetic_order": "antiferromagnetic", "kind_of_order_is_decided_in_this_method": false}, "notes_on_the_results": {"notes": ["In the calculated order, spins are parallel out to 5.40 Å, and opposed in all of the Co1–Co1 pairs at 7.23 Å and in all at 7.35 Å. An element's sites are numbered as they come in the structure. The real crystal's pattern can be another.", "It isn't an altermagnet, since a translation takes one spin's atoms to the other's, which makes the two spins' bands the same at every k-point. None of the orders that were searched is one.", "The remaining notes are on the crystal's structure and ground state.", "The magnetic order is undecided, since the lowest states are too close to rank with confidence."]}}